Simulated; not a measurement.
{"material": "amorphous In₅₇Mg₃₀Al₁₃ oxide", "nominal_atomic_percent": {"Al": 5.53, "In": 24.26, "Mg": 12.77, "O": 57.45}, "how_its_cells_were_made": "The learned potential PET-MAD-S 1.6 cooled 6 melts of about 101 atoms (starting temperature 3000 to 3400 K) at 65 to 75 K/ps, with its pressure corrected to DFT's, to 45% of their starting temperature, and then to 300 K in a few ps. VASP, in r²SCAN+rVV10 without spin, then relaxed each glass's atoms and volume at 0 K. Springs kept the hot anions from pairing. So fast a quench leaves more disorder than a real glass has, and the composition may really crystallise or unmix.", "cell": "Number 2 of 6. One cell's values scatter about the glass's.", "atoms_in_the_cell": {"Al": 5, "In": 25, "Mg": 13, "O": 58}, "structure": {"method": "A learned potential's quench, last relaxed in r²SCAN+rVV10 by our DFT code.", "cubic_cell_side_angstrom": 10.778, "positions_angstrom": {"Al": [[3.73, 3.5, 3.58], [2.12, 4.31, 8.35], [2.42, 10.17, 7.16], [4.97, 0.55, 5.68], [5.91, 1.42, 10.25]], "In": [[7.06, 7.12, 3.63], [9.18, 2.31, 5.11], [7.52, 4.99, 5.98], [2.56, 6.33, 0.42], [1.93, 9.49, 1.28], [1.7, 0.38, 4.45], [8.92, 4.58, 2.93], [10.27, 8.64, 3.56], [4.43, 9.13, 9.75], [9.3, 9.72, 9.99], [4.94, 8.12, 6.46], [5.13, 5.61, 8.89], [7.51, 10.25, 4.68], [6.75, 2.19, 2.88], [4.15, 8.18, 2.92], [6.03, 4.92, 1.13], [0.34, 4.06, 0.2], [4.07, 0.84, 2.29], [1.1, 5.59, 3.11], [9.91, 10.36, 6.88], [1.15, 1.04, 10.07], [7.69, 7.54, 8.7], [6.87, 9.72, 1.34], [8.86, 6.94, 0.7], [1.41, 3.49, 5.59]], "Mg": [[9.92, 0.56, 1.87], [6.95, 0.5, 7.81], [9.8, 7.03, 5.93], [3.81, 1.72, 8.37], [4.86, 3.39, 6.54], [1.79, 7.79, 5.81], [10.15, 2.79, 8.01], [2.01, 7.24, 8.51], [10.34, 5.85, 8.43], [4.43, 5.8, 4.65], [3.42, 3.37, 0.38], [8.7, 2.25, 10.77], [7.65, 3.89, 8.72]], "O": [[7.34, 1.99, 9.37], [0.52, 7.12, 4.44], [5.95, 9.9, 6.15], [2.62, 8.2, 10.2], [8.66, 6.11, 4.51], [3.57, 7.58, 4.92], [3.25, 5.69, 8.03], [3.29, 0.19, 5.87], [2.99, 3.16, 7.16], [6.98, 5.48, 9.95], [2.78, 2.03, 3.67], [0.43, 10.36, 2.98], [0.36, 1.63, 5.63], [2.05, 4.51, 1.47], [6.09, 6.61, 5.51], [0.26, 10.08, 0.24], [10.34, 0.86, 8.59], [8.27, 0.72, 6.22], [7.68, 3.37, 1.41], [8.36, 9.57, 8.14], [5.91, 0.93, 1.23], [2.54, 0.26, 8.63], [7.58, 5.96, 1.98], [9.71, 7.42, 9.68], [0.6, 4.23, 7.4], [1.25, 5.62, 9.64], [9.53, 3.88, 9.57], [7.67, 3.53, 4.26], [6.13, 4.44, 7.5], [5.58, 10.74, 9.29], [8.68, 3.42, 6.88], [3.1, 8.58, 7.44], [4.66, 3.23, 2.07], [8.78, 8.44, 2.23], [5.54, 0.92, 4.05], [3.08, 9.97, 3.13], [7.49, 8.44, 10.62], [4.81, 9.05, 1.05], [5.36, 1.59, 7.01], [2.12, 7.47, 2.11], [10.56, 2.1, 0.75], [5.56, 7.7, 8.47], [10.28, 5.55, 1.59], [4.96, 3.91, 4.74], [1.02, 9.76, 6.12], [1.93, 3.08, 9.73], [0.56, 7.14, 7.21], [6.34, 9.05, 3.35], [10.65, 3.95, 4.07], [2.71, 0.63, 0.72], [8.42, 0.25, 0.61], [8.61, 6.25, 7.36], [8.51, 0.94, 3.41], [5.1, 6.29, 2.81], [2.62, 4.77, 4.3], [4.67, 2.57, 9.91], [9.12, 8.95, 5.3], [4.28, 5.25, 0.01]]}}, "density": {"method": "The volume that VASP's r²SCAN+rVV10 gave after the learned potential's quench.", "known_error": "It was 4% from the measured density (root mean square) in 45 oxide glasses and dense films.", "g_per_cm3": 5.64}, "thermal_conductivity": {"method": "Calculated by the harmonic theory of Allen and Feldman, in r²SCAN+rVV10 without spin, by our plane-wave PAW DFT code. That relaxed the cell's atoms again at its volume, to 0.003 eV/Å, and found its force constants by perturbation theory, at 500 eV and Γ. They were interpolated to 4×4×4 wavevectors, with the long-ranged forces of the Born charges. A mode's diffusivity sums its couplings to the others by the heat flux, and we gave that sum's delta function a Gaussian's standard deviation of 1.1 meV, which is four spacings of the lower half of the modes. The modes have Bose–Einstein statistics, and the structure is frozen at every temperature. Anharmonicity, the long free paths of sound waves, any electrons' heat and a film's interfaces are left out.", "known_error": "It usually reads low, and it failed its check on films. For about 55 bulk oxide glasses at room temperature, it gave a median 0.8 of the measured value, and 0.65 to 1.1 for eight in ten. About a quarter of those were measured as diffusivities, which we multiplied by our own heat capacities. For 19 oxide and nitride films the median was 0.8 too, but that range was 0.5 to 1.6, and it predicted the changes between one laboratory's films no better than assuming none. In–Zn and In–Ga–Zn oxides read 0.45 to 0.75, and no oxide of Hf or Zr could be checked. Other temperatures are nearly unchecked, and the cold values can be much lower still, as Si₃N₄'s was at 100 K.", "at_300_k_w_per_m_k": 0.858, "along_x_y_and_z_at_300_k_w_per_m_k": [0.84, 0.843, 0.891], "by_temperature_w_per_m_k": {"100 K": 0.424, "150 K": 0.593, "200 K": 0.715, "250 K": 0.8, "300 K": 0.858, "400 K": 0.928, "500 K": 0.966, "600 K": 0.988}}, "dielectric_response": {"method": "Perturbation theory in r²SCAN+rVV10 by our DFT code, on a shifted 2×2×2 mesh, with the ions' part from the harmonic modes at Γ. One soft mode can dominate that part in a cell.", "known_error": "These weren't themselves checked against measurements. In 356 oxide cells both constants were a median 2% above those of a method in VASP, whose static constant erred by about 25% against measured oxides. That one was 1.6 to 1.8 times too high for five of nine films with much La or Zr, and only 0.4 to 0.6 of the four highest measured constants, those of Nb₂O₅, SrTa₂O₆, LaLuO₃ and a bismuth borate.", "electronic_dielectric_constant": 3.88, "static_dielectric_constant": 16.3, "mean_born_charges_e": {"Al": 2.68, "In": 3.17, "Mg": 2.07, "O": -2.06}}, "run_times": ["r²SCAN+rVV10 relaxation, perturbation theory with a field and Allen–Feldman sums in our DFT code (101 atoms): 734 s on 16 vCPUs (AMD EPYC)."]}